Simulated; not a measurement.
{"formula": "C9H9CuIN3", "space_group": "P-1", "property": "band gap under pressure", "method": {"name": "r²SCAN+rVV10, from cells of slightly less and more volume with the shape and atoms relaxed, at 0 K", "program": "dft", "known_error": "In our tests of r²SCAN on nine mostly stiff crystals without moments, the gap's dE/d ln V was on average 1.0 eV from the measured one and its dE/dP 7 meV per GPa, though a soft crystal's error per GPa can be many times that."}, "notes": ["Its molecules, chains or layers are only weakly bound to one another, so the modulus, and any slope per GPa, is rough.", "The slopes leave out spin–orbit coupling, which can change them.", "The remaining notes are on the crystal's structure and ground state.", "r²SCAN binds monovalent Cu in halides too weakly against divalent Cu and the metal, by 0.3 to 0.5 eV for each Cu atom in our tests against measurement. So it makes the real CuCl, CuBr and CuI unstable, and halides with less Cu too stable.", "r²SCAN+rVV10 puts Cu's and Ag's filled d levels too high, so such a compound's gap is typically 0.6 to 1.1 eV too narrow, and can close."], "caution": "Some of these results are doubtful; see the notes after them.", "structure": {"cell": {"a": 7.408, "b": 8.694, "c": 9.418, "alpha": 111.19, "beta": 109.71, "gamma": 99.64}, "sites": [["Cu", "2i", 0.0748, 0.0171, 0.1467], ["C", "2i", 0.1282, 0.3499, 0.4669], ["C", "2i", 0.1965, 0.3961, 0.6399], ["C", "2i", 0.2046, 0.6647, 0.05], ["C", "2i", 0.2381, 0.2534, 0.6561], ["C", "2i", 0.2328, 0.9716, 0.449], ["C", "2i", 0.2354, 0.7419, 0.2292], ["C", "2i", 0.3067, 0.9071, 0.5638], ["C", "2i", 0.3072, 0.6666, 0.335], ["C", "2i", 0.3437, 0.7507, 0.5034], ["N", "2i", 0.1279, 0.1904, 0.3818], ["N", "2i", 0.1954, 0.1318, 0.4987], ["N", "2i", 0.1969, 0.8929, 0.2865], ["H", "2i", 0.0516, 0.6496, 0.9661], ["H", "2i", 0.0795, 0.424, 0.3998], ["H", "2i", 0.2164, 0.5174, 0.7402], ["H", "2i", 0.2293, 0.5386, 0.0133], ["H", "2i", 0.2923, 0.2297, 0.7654], ["H", "2i", 0.3104, 0.7539, 0.0337], ["H", "2i", 0.3344, 0.9746, 0.6949], ["H", "2i", 0.3369, 0.5448, 0.2853], ["H", "2i", 0.4042, 0.697, 0.5896], ["I", "2i", 0.3061, 0.1628, 0.0461]], "relaxed_in": "r²SCAN+rVV10", "starting_structure": "a measured one from the Crystallography Open Database"}, "values": {"gap_slope_with_pressure_meV_per_GPa": 12.5, "gap_slope_with_log_volume_eV": -0.16, "least_direct_gap_slope_with_log_volume_eV": -0.16, "hydrostatic_bulk_modulus_GPa": 12.6}, "ground_state": {"method": "r²SCAN+rVV10", "program": "dft", "energy_above_hull_meV_per_atom": 214, "band_gap_eV": 1.47, "band_gap_with_spin_orbit_eV": 1.46, "magnetic_order": "none"}, "notes_on_the_results": {"notes": ["With 2% less and more volume (steps of 0.02 in ln V), and the shape and atoms relaxed, the pressure changes by +0.27 and −0.23 GPa, which is a bulk modulus of 12.6 GPa. Each 1% of volume changes a by 0.60%, b by 0.23% and c by 0.15%, and the angles too.", "The r²SCAN+rVV10 gap changes by +4 meV when squeezed and by −3 meV when stretched, so dE/d ln V is −0.16 eV and dE/dP is 12.5 meV per GPa.", "The gap stays direct, so the least direct gap has nearly the same slope.", "A slope of under 1 eV in the volume is within the method's error, so even its sign is unsure."]}, "run_times": {"this_property": ["r²SCAN+rVV10 relaxation in a fixed cell, 9 runs (46 atoms, 80 k-points): from 40 s (1 step) to 3.0 min (9 steps) on 16 vCPUs (Intel Xeon), summing to 16 min.", "r²SCAN+rVV10 single point with band energies, 3 runs (46 atoms, bands at 68 k-points): from 13 s (36 k-points) to 32 s (3×3×3 k-mesh) on 16 vCPUs, summing to 70 s.", "Together these used 4.7 vCPU-hours."]}}